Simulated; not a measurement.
{"formula": "Al2Te5", "space_group": "C2/m", "property": "refractive index and optical absorption", "method": {"name": "r²SCAN+rVV10 by independent particles, moved to HSE06's gap, without excitons, local fields, phonons or spin–orbit coupling", "program": "dft", "known_error": "In our tests on 54 crystals with direct gaps over 1.2 eV, it missed the refractive index measured below the gap by 3% on average, while Abbe numbers were about a quarter too high, and absorption near the edge was often only half the measured."}, "notes": ["Local fields would lower the index and the absorption most for light polarised perpendicular to its layers. In our tests on four layered semiconductors, that index less the one within the layers was 0.2 to 0.6 too high, so a large birefringence may be half the real one, and a small one many times too small or of the wrong sign. If p, d or f levels of Te form a band edge, spin–orbit coupling mixes them, which can brighten a weak or forbidden transition, though not one that parity forbids, and can shrink the spread between polarisations.", "The onsets share the error of HSE06's gap. In our tests on 150 semiconductors to which it gave 1 to 4 eV, HSE06 missed the measured gap by 0.3 eV on average, and was up to about 1 eV too narrow in ionic ones.", "Coordinates of k are in the reciprocal axes of the conventional cell.", "The remaining notes are on the crystal's structure and ground state.", "Without spin–orbit coupling, a narrow gap in r²SCAN+rVV10 of a compound of Sb, Te, Hg or Tl can be too wide as well as too narrow."], "caution": "Some of these results are doubtful; see the notes after them.", "values": {"refractive_index_at_long_wavelengths": 3.28, "electronic_permittivity": 11.0, "refractive_index_at_589_nm": 4.72, "refractive_index_at_589_nm_by_polarisation": {"at 56° from a": 2.91, "at 20° from c": 4.61, "along b": 6.63}, "birefringence_at_long_wavelengths": 1.02, "birefringence_at_589_nm": 3.72, "abbe_number": null, "onset_of_direct_absorption_at_1_per_μm_eV": 1.87, "onset_above_band_gap_eV": 0.44, "onset_of_direct_absorption_at_10_per_μm_eV": 2.12, "direct_absorption_at_589_nm_per_μm": 8.6, "efficiency_of_an_ideal_solar_cell_0.5_μm_thick_by_direct_absorption_percent": 18.2}, "structure": {"cell": {"a": 13.706, "b": 4.168, "c": 9.944, "beta": 126.8}, "sites": [["Al", "4i", 0.3726, 0, 0.5972], ["Te", "2a", 0, 0, 0], ["Te", "4i", 0.182, 0, 0.607], ["Te", "4i", 0.4116, 0, 0.1242]], "relaxed_in": "r²SCAN+rVV10", "starting_structure": "a calculated one from the Materials Project"}, "ground_state": {"method": "r²SCAN+rVV10", "program": "dft", "energy_above_hull_meV_per_atom": 0, "magnetic_order": "none"}, "notes_on_the_results": {"notes": ["Every transition is moved up by 0.28 eV, which makes the least direct gap 1.85 eV, as in HSE06. The band gap in HSE06 is 1.43 eV, and without phonons nothing is absorbed between the two.", "The transition across r²SCAN+rVV10's least direct gap, at a point near k = (0.87, 0, −0.27), is weak: its Kane energy 2|p|²/m is 0.08 eV, as a mean over polarisations. The first transition at that point whose mean Kane energy is 1 eV or more lies 0.43 eV higher.", "Some polarisation reaches 1 per μm at 1.85 eV, and at 1.95 eV all of them do, a spread of 0.10 eV.", "Up to 9 eV, the mean ε₂, smoothed, has peaks of 16 at 2.4 eV, 15 at 3.0 eV and 10 at 5.1 eV.", "Light of 589 nm lies above the direct gap, so the index there is the real part of a complex one, which we haven't tested and which can change fast with the wavelength. The mean index doesn't rise from 656 nm to 486, where it is 4.22 and 3.99, so it has no Abbe number.", "The mean indices, the absorption, its onsets and the efficiency are from n and k averaged over the three principal polarisations, whose permittivities are the eigenvalues of the complex tensor. The electronic permittivity is the mean of those eigenvalues in the static limit, and so needn't be the mean index squared. At 589 nm the three polarisations have indices of 2.91, 4.61 and 6.63, and coefficients 4πk/λ of 3.9, 6.1 and 16 per μm. The onsets that are given for single polarisations are for linear ones, which needn't be these. Where the polarisations differ much, a real film or powder can be far from their mean, depending on its grains' size and orientation.", "Sunlight (AM1.5G) offers 31.6 mA/cm² above the band gap of 1.43 eV, of which a film 500 nm thick on a mirror, with no reflection at its front, absorbs 17.7. With only the radiative loss of a perfect absorber with that gap, a film's efficiency would be 18.2%. That counts only direct absorption. With so indirect a gap a real film also absorbs with a phonon's help, as silicon does, and could be far more efficient.", "Spin–orbit coupling, which is left out, narrows the least direct gap by 0.26 eV, and may move the onsets by as much. The absorption at 589 nm could then be much stronger."]}, "run_times": {"this_property": ["HSE06 single point with band energies (7 atoms, 81 k-points, bands at 8 k-points): 2.6 min on 16 vCPUs (AMD EPYC).", "r²SCAN+rVV10 single point with independent-particle optics, 2 runs (7 atoms, 81 k-points): 12 s (1 k-point for the optics, 15 empty bands) and 3.4 min (40 empty bands) on 4 vCPUs (AMD EPYC).", "Together these used 57 vCPU-minutes."]}}